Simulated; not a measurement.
{"formula": "Ca2Rh2Zn3Ga", "space_group": "Cm", "property": "Bader charges", "method": {"name": "r²SCAN, with Bader's analysis of the density", "program": "our DFT code", "known_error": "In our tests on over 100 crystals, our DFT code's and VASP's mean charges of an element differed by 0.01 e in the median, and by about 0.3 e at most, in perchlorates, where our DFT code's match a calculation with all the electrons."}, "notes": ["A Bader charge is not an oxidation state: in a salt it's usually smaller, and in an alloy it also counts how the atoms share the space.", "Our own script averages the atoms' charges, and gives any maximum of the density on a bond between two like atoms of a non-metal or metalloid to those atoms.", "Electrons between the atoms, as in an electride, count as an atom's unless the density has a maximum there."], "values": {"mean_charges_e": {"Ca": 1.38, "Rh": -1.11, "Zn": -0.15, "Ga": -0.08}, "mean_basin_volumes_Å3": {"Ca": 14.1, "Rh": 23.2, "Zn": 18.9, "Ga": 18.3}}, "structure": {"cell": {"a": 10.529, "b": 4.164, "c": 6.83, "beta": 92.5}, "sites": [["Ca", "2a", 0, 0, 0], ["Ca", "2a", 0.1267, 0, 0.4978], ["Rh", "2a", 0.2827, 0, 0.9591], ["Rh", "2a", 0.8417, 0, 0.54], ["Zn", "2a", 0.3855, 0, 0.3108], ["Zn", "2a", 0.4407, 0, 0.6847], ["Zn", "2a", 0.7408, 0, 0.1939], ["Ga", "2a", 0.6933, 0, 0.8144]], "relaxed_in": "r²SCAN", "starting_structure": "a calculated one from the Open Quantum Materials Database"}, "ground_state": {"method": "r²SCAN", "program": "our DFT code", "energy_above_hull_meV_per_atom": 47, "magnetic_order": "none"}, "run_times": {"this_property": ["Our DFT code, r²SCAN single point with Bader charges (8 atoms, 600 k-points): 22 s on 16 vCPUs (AMD EPYC)."]}}